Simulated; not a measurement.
{"material": "rutile TiO₂ with 1 Mg for Ti and 2 Ta for Ti in 8 formula units, in the lowest arrangement found, stress-free", "wanted": "its permittivity, soft modes and gap, as a capacitor's dielectric", "series": ["rutile TiO₂ with n times 1 Mg for Ti and 2 Ta for Ti, in the lowest arrangement found, stress-free: the share changes", "rutile TiO₂ with 1 Mg for Ti in 8 formula units, made neutral, in the lowest arrangement found, stress-free: what makes it neutral changes", "rutile TiO₂ with 1 Mg for Ti and 2 M for Ti in 8 formula units, in the lowest arrangement found, stress-free: M changes", "rutile TiO₂ with 1 M for Ti and 2 Ta for Ti in 8 formula units, in the lowest arrangement found, stress-free: M changes"], "method": "Plane-wave PAW DFT in VASP 6.6.1 (a patched build, r10), at 0 K and without spin, in a neutral periodic cell, Ti₅MgTa₂O₁₆. It has a cutoff of 600 eV, mostly the GW potentials, a correction for Pulay stress, and 16 k-points, moved a quarter of a step off Γ. The learned potential PET-MAD relaxed all 12 distinct arrangements of the added and missing atoms. It then searched for distortions from 202 shaken starts, and PBEsol relaxed its lowest 6 minima and went on from the lowest. The arrangements had two searches, of which the second and longer favoured symmetric ones, and replaced the first only if PBEsol put it 3 meV per formula unit lower. As the cell repeats, its added Ta and Mg atoms form an endless network of sites under 4.7 Å apart. Each functional relaxed the atoms and the lattice itself, and went on downhill wherever a vibration at Γ was unstable, alone or with a strain, whose stiffness was taken from the learned potential. So only distortions with this cell's period were tried. Force constants are by central differences: along all 69 directions in PBEsol, and along the soft and polar ones (14 in r²SCAN+rVV10 and 15 in the LDA) in the others, with PBEsol's between the rest. Optical permittivities and Born charges are by perturbation theory, which VASP doesn't have for meta-GGAs. So each permittivity that is labelled r²SCAN+rVV10 has that functional's structure and forces, but PBEsol's optical part and Born charges on that structure. For fields of 1 MV/cm, the atoms are relaxed at fixed strain under the field's forces on their zero-field Born charges, with the symmetry that the field leaves. Gaps are on a finer mesh through Γ. A hybrid's is for the r²SCAN+rVV10 structure, as PBEsol's gap there plus the hybrid's change from it on a coarse mesh. The dielectric-dependent hybrid is PBE0 with its share of exact exchange set to 1 over PBEsol's mean optical permittivity there.", "definitions": "Permittivities are relative and at fixed strain, for one domain with classical ions at 0 K, and have no part from moving walls, hopping defects or carriers. a, b and c are the conventional axes of the ideal rutile structure, as this cell deforms them. Where it shears them, values along a, b and c are along the three perpendicular directions that lie nearest to them. A mean is a third of the trace. A numerical range is for every force constant being 0.1 eV/Å² stiffer or softer, and a permittivity is given as over a value where a direction that carries a dipole is too flat to resolve. The permittivity between two fields is the change in electric displacement over the change in field, each applied to the relaxed cell. An axis's soft mode is the lowest transverse vibration that gives at least a tenth of the ions' permittivity along it, or else the one that gives most. Where several give about a tenth, a slight change in the forces can change which that is. A negative frequency is an imaginary one. A polar distortion is one that allows a polarisation which the ions on their ideal sites wouldn't, and may be only a dopant's off-centring. Shifts are from the nearest ideal sites, less the anions' mean shift. Their polarisation has no part from the electrons, and includes that of the atoms that move around a dopant or vacancy, which isn't ferroelectricity. Space groups hold within 0.012 Å, and coordinations are Hoppe's effective ones. A cell's framework is the bonds of the cations on Ti's sites, up to 1.3 times each one's mean length. The cell counts as its phase while it keeps most of the ideal framework's bonds, gains few others, and keeps roughly its shape, so it may be tilted, distorted, or rebuilt around a dopant.", "known_errors": ["Against measurements, where the first method is judged by marks that were set beforehand. In these checks alone, a cell with any polar distortion counts as having a 1/ε of 0, since none of the measured crystals is ferroelectric.", "1/ε of rutile, anatase, SnO₂ and GeO₂ at room temperature, in r²SCAN+rVV10, PBEsol and the LDA: 7 values are off by a mean 27%, 31% and 21%, or with signs −23%, −31% and −19% (mark 20%). That misses.", "1/ε of rutile, titanates and BaZrO₃ under 50 K, in r²SCAN+rVV10, PBEsol and the LDA: 6 values are off by a mean 32%, 49% and 31%, or with signs −27%, −49% and −2.7% (mark 20%). That misses.", "1/ε between undoped oxides or their axes, in r²SCAN+rVV10, PBEsol and the LDA: 20 changes are off by 23%, 24% and 26% of their mean size (mark 50%); the sign is right in 20, 20 and 20 of 20 (mark 80%). That passes. Scored again afterwards, with each polar cell's own permittivity: 20 changes are off by 24%, 26% and 26% of their mean size; the sign is right in 20, 19 and 20 of 20.", "1/ε with doping or alloying, in rutile, perovskites and MgO, where Al in rutile has only a sign, in r²SCAN+rVV10, PBEsol and the LDA: 7 changes are off by 132%, 122% and 136% of their mean size (mark 50%); the sign is right in 8, 5 and 7 of 10 (mark 80%). That misses. Scored again afterwards, with each polar cell's own permittivity: 7 changes are off by 62%, 72% and 63% of their mean size; the sign is right in 8, 6 and 7 of 10.", "SrTiO₃'s permittivity between ±1 MV/cm at room temperature, from a fit that is probably extrapolated, and which of two directions in rutile a field lowers more, in r²SCAN+rVV10, PBEsol and the LDA: 1 value is off by 39%, 54% and 17%, or with signs 39%, 54% and 17% (mark 30%); the sign is right in 1, 1 and 1 of 1 (mark 100%). That misses.", "Undoped oxides' soft modes at room temperature, in r²SCAN+rVV10, PBEsol and the LDA: 11 values are off by a mean 17%, 27% and 15%, or with signs −14%, −27% and −9% (mark 15%). That misses.", "Undoped oxides' lattice constants at room temperature, in r²SCAN+rVV10, PBEsol and the LDA: 12 values are off by a mean 0.2%, 0.3% and 1.2%, or with signs −0.2%, −0.3% and −1.2% (mark 0.5%). That passes.", "Undoped oxides' optical permittivity, which for the first method is PBEsol's on its structure, in r²SCAN+rVV10, PBEsol and the LDA: 7 values are off by a mean 15%, 16% and 15%, or with signs 15%, 16% and 15% (mark 10%). That misses.", "Undoped oxides' gaps, mostly optical ones, in HSE06, the dielectric-dependent hybrid, r²SCAN+rVV10, PBEsol and the LDA: 18 values are off by a mean 8%, 6%, 29%, 42% and 40%, or with signs −2.6%, 3.0%, −29%, −42% and −40% (mark 10%); 11 changes are off by 38%, 20%, 38%, 48% and 43% of their mean size (mark 50%); the sign is right in 10, 11, 10, 9 and 10 of 11 (mark 80%). That passes.", "Undoped rutile TiO₂ is much too soft here. Its permittivity in r²SCAN+rVV10 is about 270 along a and 440 along c, against a measured 90 and 167 at room temperature, and 115 and 251 at 4 K (Samara and Peercy). So it probably turns polar too readily with strain or dopants. In PBEsol even the stress-free crystal distorts, by its vibration at (½, ½, ¼), which the real one doesn't.", "A ferroelectric cell's permittivity is that of one frozen domain. So a dopant or strain that makes it more polar can lower it here, and yet raise it at room temperature, by bringing the Curie point nearer. No such permittivity has a check against measurements.", "A finer k-mesh moved a soft mode's force constant by up to 0.1 eV/Å² in rutile, anatase and SrTiO₃, which is about 3% of a permittivity of 100, and 30% of one of 1,000. Equivalent axes can differ by as much. Four cases were repeated whole on finer meshes, which moved their gaps by under 1%.", "In the first 63 repeats in Quantum ESPRESSO, with other potentials, PBEsol's 1/ε differed by a median 3%. Soft crystals differed more: KTaO₃'s permittivity was about 330 here and 2,500 there, and BaO's 109 and 75.", "A doped cell is one arrangement, and not an average over them. So the arrangement, and the cell's shape, can decide the sign of a change, and of a trend with the share.", "The learned potential slightly favours polar forms. Of the first 135 cells that were searched again from another seed, two ended lower, by 1 and 4 meV per formula unit. "], "doubts": ["Some of these results are doubtful; see the notes after them."], "static_permittivity_along_a_b_c": {"r²SCAN+rVV10": [129, 129, 148], "PBEsol": [111, 111, 225], "LDA": [288, 288, 141]}, "mean_static_permittivity": {"r²SCAN+rVV10": 135, "PBEsol": 149, "LDA": 239}, "principal_static_permittivities": {"r²SCAN+rVV10": [121, 136, 148], "PBEsol": [74.4, 148, 225], "LDA": [107, 141, 469]}, "optical_permittivity_along_a_b_c": {"PBEsol on the r²SCAN+rVV10 structure": [6.35, 6.35, 7.17], "PBEsol": [6.27, 6.27, 7.11], "LDA": [6.41, 6.41, 7.22]}, "along c (the most polarisable axis in PBEsol)": {"static_permittivity's_numerical_range": {"r²SCAN+rVV10": [140, 158], "PBEsol": [203, "no upper bound"], "LDA": [134, 149]}, "permittivity_between_fields_of_±1_MV_per_cm": {"r²SCAN+rVV10": 136, "PBEsol": 175, "LDA": 130}, "polarisation_gained_in_each_field_uC_per_cm2": {"r²SCAN+rVV10": [11.92, 11.92], "PBEsol": [15.43, 15.43], "LDA": [11.38, 11.38]}, "energy_stored_in_each_field_J_per_cm3": {"r²SCAN+rVV10": [5.67, 5.67], "PBEsol": [6.83, 6.83], "LDA": [5.4, 5.4]}}, "soft_mode_along_a_b_c_per_cm": {"r²SCAN+rVV10": [79, 79, 83], "PBEsol": [105, 105, 69], "LDA": [41, 41, 95]}, "its_share_of_the_ions'_permittivity": {"r²SCAN+rVV10": [0.39, 0.39, 0.11], "PBEsol": [0.13, 0.13, 0.58], "LDA": [0.76, 0.76, 0.54]}, "the_cell's_lowest_and_highest_optical_vibration_per_cm": {"PBEsol": [20, 850]}, "gap_eV": {"r²SCAN+rVV10": 2.44, "PBEsol": 2.08, "LDA": 2.04, "HSE06": 3.63, "dielectric-dependent hybrid": 3.44}, "dielectric-dependent_hybrid's_share_of_exact_exchange": 0.151, "space_group": {"r²SCAN+rVV10": "Imm2, with a polar distortion", "PBEsol": "Imm2, with a polar distortion", "LDA": "Imm2, with a polar distortion"}, "a_b_c_A": {"r²SCAN+rVV10": [4.632, 4.632, 2.996], "PBEsol": [4.645, 4.645, 2.989], "LDA": [4.603, 4.603, 2.967]}, "angles_deg": {"r²SCAN+rVV10": [90.0, 90.0, 90.0], "PBEsol": [90.0, 90.0, 90.1], "LDA": [90.0, 90.0, 89.9]}, "volume_per_formula_unit_A3": {"r²SCAN+rVV10": 32.14, "PBEsol": 32.25, "LDA": 31.43}, "mean_polar_shift_of_Ti_along_a_b_c_A": {"r²SCAN+rVV10": [0.026, -0.026, 0.0], "PBEsol": [0.041, -0.041, 0.0], "LDA": [0.013, -0.013, 0.0]}, "polarisation_of_the_ions'_shifts_by_formal_charges_uC_per_cm2": {"r²SCAN+rVV10": 5.9, "PBEsol": 9.2, "LDA": 3.0}, "what_explains_them_in_r²SCAN+rVV10": {"by_element": {"Ta": {"mean_bond_A": 1.974, "shortest_bond_A": 1.913, "coordination": 5.9, "largest_shift_A": 0.06, "mean_PBEsol_born_charge_along_a_b_c_e": [7.78, 7.78, 7.41]}, "Ti": {"mean_bond_A": 1.956, "shortest_bond_A": 1.877, "coordination": 5.9, "largest_shift_A": 0.09, "mean_PBEsol_born_charge_along_a_b_c_e": [5.81, 5.81, 7.23]}, "Mg": {"mean_bond_A": 2.057, "shortest_bond_A": 2.036, "coordination": 6.0, "largest_shift_A": 0.01, "mean_PBEsol_born_charge_along_a_b_c_e": [2.33, 2.33, 2.64]}, "O": {"largest_shift_A": 0.1, "mean_PBEsol_born_charge_along_a_b_c_e": [-2.94, -2.94, -3.35]}}, "framework's_bonds": {"ideal": 48, "lost": 0, "new": 0}, "valence_edge": {"over_the_mean_potential_at_the_oxygen_cores_eV": 122.68, "elements'_shares": {"O": 0.98}}, "conduction_edge": {"over_the_mean_potential_at_the_oxygen_cores_eV": 125.12, "elements'_shares": {"Ti": 0.88, "Ta": 0.06, "O": 0.05}}}, "changes": {"from": "rutile TiO₂, stress-free", "1000 over the mean static permittivity": {"r²SCAN+rVV10": 4.3, "PBEsol": 4.6, "LDA": 0.1, "methods_agree_on_the_sign": "too close to tell"}, "the permittivity between fields of ±1 MV/cm along the most polarisable axis": {"r²SCAN+rVV10": -168.0, "PBEsol": -240.0, "LDA": -142.0, "methods_agree_on_the_sign": "yes"}, "the gap, in eV": {"r²SCAN+rVV10": 0.23, "PBEsol": 0.21, "LDA": 0.2, "HSE06": 0.23, "dielectric-dependent hybrid": 0.44, "methods_agree_on_the_sign": "yes"}}, "r²SCAN+rVV10_structure": {"cell_A": [[4.631, 4.631, 0.0], [4.633, -4.633, 0.0], [-4.632, 0.001, -5.991]], "fractional_positions": {"Ta": "0.3800 0.8820 0.7600; 0.8700 0.3720 0.7400", "Ti": "0.1250 0.6368 0.2500; 0.2490 0.2558 0.4980; 0.0010 0.0078 0.0020; 0.7430 0.7409 0.4859; 0.5070 0.5050 0.0141", "Mg": "0.6250 0.1223 0.2500", "O": "0.3758 0.1796 0.7516; 0.3752 0.5696 0.7504; 0.0521 0.7466 0.4951; 0.4429 0.7466 0.4951; 0.1250 0.3179 0.2500; 0.1250 0.9293 0.2500; 0.1979 0.5015 0.0049; 0.8748 0.0692 0.7496; 0.8742 0.6780 0.7484; 0.5515 0.2540 0.5123; 0.9608 0.2540 0.5123; 0.6250 0.4345 0.2500; 0.2892 0.9918 0.9877; 0.6985 0.9918 0.9877; 0.6250 0.8116 0.2500; 0.8071 0.5015 0.0049"}}, "notes_on_the_results": {"doubts": ["In PBEsol a vibration that carries a dipole is so soft that the static permittivity along c (the most polarisable axis in PBEsol) is uncertain by more than 20%.", "The functionals differ more than twofold on the polarisation of its ions' shifts, so their static permittivities are for different states.", "In r²SCAN+rVV10, PBEsol and the LDA the cell is polar, so its permittivity may be a frozen ferroelectric's, and far from that at room temperature."]}, "run_times": ["a search with the learned potential PET-MAD, 3 runs (24 atoms): 76 to 235 s each on 16 vCPUs (AMD EPYC, Intel Xeon).", "a search with the learned potential PET-MAD, 3 runs (24 atoms): 109 to 188 s each on 32 vCPUs (AMD EPYC, Intel Xeon).", "PBEsol relaxation in VASP, 18 runs (24 atoms): 67 to 570 s each on 16 vCPUs (AMD EPYC, Intel Xeon).", "PBEsol forces on displaced atoms in VASP, 8 runs (24 atoms): 629 to 1,135 s each on 16 vCPUs (AMD EPYC, Intel Xeon).", "r²SCAN+rVV10 relaxation in VASP, 3 runs (24 atoms): 266 to 1,011 s each on 16 vCPUs (Intel Xeon).", "PBEsol permittivity and Born charges by perturbation theory in VASP, 3 runs (24 atoms): 641 to 1,075 s each on 16 vCPUs (AMD EPYC, Intel Xeon).", "r²SCAN+rVV10 forces on displaced atoms in VASP, 9 runs (24 atoms): 493 to 1,090 s each on 16 vCPUs (AMD EPYC, Intel Xeon).", "r²SCAN+rVV10 relaxation under constant forces in VASP (24 atoms): 1,320 s on 16 vCPUs (AMD EPYC).", "r²SCAN+rVV10 levels on a fine mesh in VASP (24 atoms): 551 s on 16 vCPUs (AMD EPYC).", "PBEsol relaxation under constant forces in VASP (24 atoms): 566 s on 16 vCPUs (Intel Xeon).", "PBEsol levels on a fine mesh in VASP, 4 runs (24 atoms): 226 to 627 s each on 16 vCPUs (AMD EPYC, Intel Xeon).", "LDA relaxation in VASP, 3 runs (24 atoms): 54 to 515 s each on 16 vCPUs (AMD EPYC, Intel Xeon).", "LDA forces on displaced atoms in VASP, 6 runs (24 atoms): 117 to 825 s each on 16 vCPUs (AMD EPYC, Intel Xeon).", "LDA permittivity and Born charges by perturbation theory in VASP (24 atoms): 984 s on 16 vCPUs (AMD EPYC).", "LDA relaxation under constant forces in VASP (24 atoms): 718 s on 16 vCPUs (AMD EPYC).", "LDA levels on a fine mesh in VASP (24 atoms): 291 s on 16 vCPUs (AMD EPYC).", "HSE06 single point in VASP, 3 runs (24 atoms): 733 to 2,173 s each on 32 vCPUs (AMD EPYC, Intel Xeon).", "dielectric-dependent hybrid single point in VASP (24 atoms): 880 s on 32 vCPUs (AMD EPYC)."]}